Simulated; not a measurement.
{"series": "Co–O pairs in conductors", "what_changes": "the host", "about": "These values are gathered from the members' own records, and the series may have further members that aren't given here. A pair of members is compared in the methods that have both. The methods disagree on it if two put it in opposite orders, each by more than any stated margin, and it's otherwise too close to tell if one is within that margin. Signs are counted likewise. A percentage is null where the mean size is within the margin. Agreement between methods doesn't show that they're right.", "quantities": [{"quantity": "the greatest binding energy among the forms calculated, positive where the two attract, in eV", "methods_and_checks": [{"for": ["Al, with Co (in place of Al) and O (between the sites)"], "about": "Plane-wave PAW DFT in VASP 6.6.1, at 0 K and with no zero-point energy, in one periodic supercell of the ideal crystal. The learned potential PET-MAD proposed starts, and r²SCAN relaxed them. PBEsol and RPBE are single points on those structures, scaled to each one's own volume, and might themselves prefer others. r²SCAN is corrected to a denser k-mesh, on which the other two ran self-consistently. All three share r²SCAN's correction for elastic images. Against five measured pairs of substitutional metals in Cu and Ag, r²SCAN's mean error is 0.03 eV (29%), and it missed our mark on their differences, so close members may be out of order. It binds six measured pairs with interstitial guests in Nb and Ta 8 to 80% too weakly, which met our mark for two interstitials, and missed it for an interstitial with a substitutional guest. Compounds haven't been checked. In three tests in Al and Cu, a larger cell moved r²SCAN's values by 0.001 to 0.08 eV (2 to 60%)."}, {"for": ["Cu, with Co (in place of Cu) and O (between the sites)", "CuAl₂, with Co (in place of Cu) and O (between the sites)"], "about": "Plane-wave PAW DFT in VASP 6.6.1, at 0 K and with no zero-point energy, in one periodic supercell of the ideal crystal. The learned potential PET-MAD proposed starts, and r²SCAN relaxed them. PBEsol and RPBE are single points on those structures, scaled to each one's own volume, and might themselves prefer others. All three share r²SCAN's corrections for a denser k-mesh and for elastic images. Against five measured pairs of substitutional metals in Cu and Ag, r²SCAN's mean error is 0.03 eV (29%), and it missed our mark on their differences, so close members may be out of order. It binds six measured pairs with interstitial guests in Nb and Ta 8 to 80% too weakly, which met our mark for two interstitials, and missed it for an interstitial with a substitutional guest. Compounds haven't been checked. In three tests in Al and Cu, a larger cell moved r²SCAN's values by 0.001 to 0.08 eV (2 to 60%)."}], "members": [{"member": "Al, with Co (in place of Al) and O (between the sites)", "note": "r²SCAN's are 3.37 Å apart. Its own record lists doubts.", "r²SCAN": 0.037, "PBEsol": 0.027, "RPBE": 0.01}, {"member": "Cu, with Co (in place of Cu) and O (between the sites)", "note": "r²SCAN's are 1.91 Å apart. Its own record lists doubts.", "r²SCAN": 0.199, "PBEsol": 0.277, "RPBE": 0.235}, {"member": "CuAl₂, with Co (in place of Cu) and O (between the sites)", "note": "r²SCAN's are 3.80 Å apart. Its own record lists doubts.", "r²SCAN": 0.065, "PBEsol": 0.067, "RPBE": 0.062}], "agreement": {"margin": 0.02, "all methods": {"on_each_member's_sign": {"agree": 2, "disagree": 0, "too_close_to_tell": 1}, "on_each_pair's_order": {"agree": 3, "disagree": 0}}, "PBEsol against r²SCAN": {"on_each_member's_sign": {"agree": 3, "disagree": 0}, "on_each_pair's_order": {"agree": 3, "disagree": 0}, "mean_difference": 0.0233, "mean_absolute_difference_as_percent_of_the_mean_size": 29.9, "mean_absolute_difference_in_changes_between_members_as_percent_of_their_mean_size": 54.3}, "RPBE against r²SCAN": {"on_each_member's_sign": {"agree": 2, "disagree": 0, "too_close_to_tell": 1}, "on_each_pair's_order": {"agree": 3, "disagree": 0}, "mean_difference": 0.002, "mean_absolute_difference_as_percent_of_the_mean_size": 21.9, "mean_absolute_difference_in_changes_between_members_as_percent_of_their_mean_size": 38.9}}}, {"quantity": "the binding energy of the closest form calculated (r²SCAN's lowest of any within 0.15 Å of the least distance), positive where the two attract, in eV", "methods_and_checks": [{"for": ["Al, with Co (in place of Al) and O (between the sites)"], "about": "Plane-wave PAW DFT in VASP 6.6.1, at 0 K and with no zero-point energy, in one periodic supercell of the ideal crystal. The learned potential PET-MAD proposed starts, and r²SCAN relaxed them. PBEsol and RPBE are single points on those structures, scaled to each one's own volume, and might themselves prefer others. r²SCAN is corrected to a denser k-mesh, on which the other two ran self-consistently. All three share r²SCAN's correction for elastic images. Against five measured pairs of substitutional metals in Cu and Ag, r²SCAN's mean error is 0.03 eV (29%), and it missed our mark on their differences, so close members may be out of order. It binds six measured pairs with interstitial guests in Nb and Ta 8 to 80% too weakly, which met our mark for two interstitials, and missed it for an interstitial with a substitutional guest. Compounds haven't been checked. In three tests in Al and Cu, a larger cell moved r²SCAN's values by 0.001 to 0.08 eV (2 to 60%)."}, {"for": ["Cu, with Co (in place of Cu) and O (between the sites)", "CuAl₂, with Co (in place of Cu) and O (between the sites)"], "about": "Plane-wave PAW DFT in VASP 6.6.1, at 0 K and with no zero-point energy, in one periodic supercell of the ideal crystal. The learned potential PET-MAD proposed starts, and r²SCAN relaxed them. PBEsol and RPBE are single points on those structures, scaled to each one's own volume, and might themselves prefer others. All three share r²SCAN's corrections for a denser k-mesh and for elastic images. Against five measured pairs of substitutional metals in Cu and Ag, r²SCAN's mean error is 0.03 eV (29%), and it missed our mark on their differences, so close members may be out of order. It binds six measured pairs with interstitial guests in Nb and Ta 8 to 80% too weakly, which met our mark for two interstitials, and missed it for an interstitial with a substitutional guest. Compounds haven't been checked. In three tests in Al and Cu, a larger cell moved r²SCAN's values by 0.001 to 0.08 eV (2 to 60%)."}], "members": [{"member": "Al, with Co (in place of Al) and O (between the sites)", "note": "r²SCAN's are 2.10 Å apart. Its own record lists doubts.", "r²SCAN": -0.332, "PBEsol": -0.385, "RPBE": -0.376}, {"member": "Cu, with Co (in place of Cu) and O (between the sites)", "note": "r²SCAN's are 1.91 Å apart. Its own record lists doubts.", "r²SCAN": 0.199, "PBEsol": 0.277, "RPBE": 0.235}, {"member": "CuAl₂, with Co (in place of Cu) and O (between the sites)", "note": "r²SCAN's are 3.13 Å apart. Its own record lists doubts.", "r²SCAN": 0.016, "PBEsol": 0.008, "RPBE": 0.022}], "agreement": {"margin": 0.02, "all methods": {"on_each_member's_sign": {"agree": 2, "disagree": 0, "too_close_to_tell": 1}, "on_each_pair's_order": {"agree": 3, "disagree": 0}}, "PBEsol against r²SCAN": {"on_each_member's_sign": {"agree": 2, "disagree": 0, "too_close_to_tell": 1}, "on_each_pair's_order": {"agree": 3, "disagree": 0}, "mean_difference": 0.00567, "mean_absolute_difference_as_percent_of_the_mean_size": 25.4, "mean_absolute_difference_in_changes_between_members_as_percent_of_their_mean_size": 24.7}, "RPBE against r²SCAN": {"on_each_member's_sign": {"agree": 2, "disagree": 0, "too_close_to_tell": 1}, "on_each_pair's_order": {"agree": 3, "disagree": 0}, "mean_difference": -0.000667, "mean_absolute_difference_as_percent_of_the_mean_size": 15.7, "mean_absolute_difference_in_changes_between_members_as_percent_of_their_mean_size": 15.1}}}]}